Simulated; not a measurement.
{"formula": "GaSnF4", "space_group": "C2/m", "property": "orbital make-up of the electronic states", "method": {"name": "r²SCAN, with Löwdin's projections of the states", "program": "our DFT code", "known_error": "In our tests on 61 crystals, our DFT code and VASP agreed within 0.05 eV on a centre and 1 point on a share nine times in ten, but another choice of orbitals often changes a share by 10 to 60% of itself, and typically moves a centre by 0.1 eV, or by 0.3 for an early metal's d and 0.7 for a metal's p."}, "notes": ["Our DFT code projects the states on free atoms' orbitals, made orthogonal by Löwdin's method, and our own script averages over energy, so counts and shares are approximate.", "A shell's centre is the mean energy of the middle 80% of its filled states, over all its element's atoms, and its marks are the means around their 10% and 90% points. Its count includes its share of the bonds, so a formally empty shell has one too.", "What a shell has below the lowest energy that is counted, as in the 2s bands of N, O and F, is left out, so its count can be short.", "Energies are from the valence-band top, and states are counted down to −12 eV, or −17 for Ga 4s and Sn 5s. A shell may have gaps between its marks, so its centre is a mean and needn't be a level. Weight in a distant band can pull a mark far out, and the centre too.", "The shares of the highest filled and the lowest empty state are means over any states that are degenerate with them. Those within 0.3 eV can differ, since a flatter band nearby can outweigh that state.", "The rest of the states lies in shells that aren't named, such as most elements' outer s, or in no orbital, as between the atoms.", "These states are calculated without spin–orbit coupling, which would split Sn 5p.", "The remaining notes are on the crystal's structure and ground state.", "The gap of a halide in r²SCAN is typically 25 to 35% too narrow, by our tests."], "values": {"filled_shells": {"Ga 4s": {"electrons_per_atom": 0.8, "centre_eV": -4.45, "lower_mark_eV": -7.9, "upper_mark_eV": -0.2}, "Ga 4p": {"electrons_per_atom": 0.9, "centre_eV": -3.34, "lower_mark_eV": -5.9, "upper_mark_eV": -0.1}, "Sn 5s": {"electrons_per_atom": 1.7, "centre_eV": -3.15, "lower_mark_eV": -7.8, "upper_mark_eV": -0.3}, "Sn 5p": {"electrons_per_atom": 0.8, "centre_eV": -3.88, "lower_mark_eV": -6.2, "upper_mark_eV": -0.4}, "F 2p": {"electrons_per_atom": 5.6, "centre_eV": -3.98, "lower_mark_eV": -6.3, "upper_mark_eV": -2.1}}, "shares_within_0.3_eV_of_the_valence_band_top_percent": {"F 2p": 37, "Sn 5s": 22, "Ga 4p": 19, "Ga 4s": 13, "Sn 5p": 6, "the rest": 3}, "shares_within_0.3_eV_of_the_conduction_band_bottom_percent": {"Sn 5p": 40, "Ga 4s": 30, "Ga 4p": 9, "F 2p": 8, "Sn 5s": 1, "the rest": 12}, "shares_of_the_highest_filled_state_percent": {"F 2p": 36, "Ga 4p": 32, "Ga 4s": 19, "Sn 5s": 8, "Sn 5p": 3, "the rest": 2}, "shares_of_the_lowest_empty_state_percent": {"Sn 5p": 37, "Ga 4s": 36, "Ga 4p": 8, "F 2p": 7, "Sn 5s": 1, "the rest": 11}}, "structure": {"cell": {"a": 14.558, "b": 4.039, "c": 7.294, "beta": 116.92}, "sites": [["Ga", "4i", 0.0115, 0, 0.1753], ["Sn", "4i", 0.2409, 0, 0.764], ["F", "4i", 0.0876, 0, 0.7271], ["F", "4i", 0.1388, 0, 0.4056], ["F", "4i", 0.2751, 0, 0.1202], ["F", "4i", 0.4887, 0, 0.7911]], "relaxed_in": "r²SCAN", "starting_structure": "a calculated one from the Alexandria database"}, "ground_state": {"method": "r²SCAN", "program": "our DFT code", "energy_above_hull_meV_per_atom": 126, "magnetic_order": "none"}, "run_times": {"this_property": ["Our DFT code, r²SCAN single point with density of states (12 atoms, 196 k-points, 2,025-point k-mesh for the density of states): 37 s on 16 vCPUs (AMD EPYC)."]}}